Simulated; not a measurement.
{"formula": "Sr2Pt2Al", "space_group": "C2/c", "property": "orbital make-up of the electronic states", "method": {"name": "r²SCAN, with Löwdin's projections of the states", "program": "our DFT code", "known_error": "In our tests on 61 crystals, our DFT code and VASP agreed within 0.05 eV on a centre and 1 point on a share nine times in ten, but another choice of orbitals often changes a share by 10 to 60% of itself, and typically moves a centre by 0.1 eV, or by 0.3 for an early metal's d and 0.7 for a metal's p."}, "notes": ["Our DFT code projects the states on free atoms' orbitals, made orthogonal by Löwdin's method, and our own script averages over energy, so counts and shares are approximate.", "A shell's centre is the mean energy of the middle 80% of its filled states, over all its element's atoms, and its marks are the means around their 10% and 90% points. Its count includes its share of the bonds, so a formally empty shell has one too.", "Energies are from the Fermi level, and states are counted down to −12 eV, or −17 for Al 3p. A shell may have gaps between its marks, so its centre is a mean and needn't be a level. Weight in a distant band can pull a mark far out, and the centre too.", "Densities of states are of both spins, and are converged to about 5%, except beside narrow peaks and in dips. Those at the Fermi level are averaged over about 0.1 eV, so beside a steep edge they take in its tail.", "The rest of the states lies in shells that aren't named, such as most elements' outer s, or in no orbital, as between the atoms. Most metals' empty p shells aren't projected on, so their neighbours' counts and shares take in part of that weight.", "The empty d shell of Sr is projected on for the shares, and not for the counts.", "The d shell of Sr is wide enough to take in part of the neighbours' states, so its weight at the Fermi level can be too high.", "These states are calculated without spin–orbit coupling, which would split Pt 5d."], "structure": {"cell": {"a": 10.1, "b": 6.063, "c": 7.911, "beta": 101.29}, "sites": [["Sr", "8f", 0.1498, 0.1281, 0.1471], ["Pt", "8f", 0.1275, 0.3685, 0.5043], ["Al", "4e", 0, 0.598, 0.25]], "relaxed_in": "r²SCAN", "starting_structure": "a calculated one, made by putting other elements into a structure from the Materials Project or the Crystallography Open Database and relaxing it with the learned potential PET-OMat"}, "values": {"filled_shells": {"Pt 5d": {"electrons_per_atom": 9.3, "centre_eV": -3.29, "lower_mark_eV": -4.5, "upper_mark_eV": -2.2}, "Al 3p": {"electrons_per_atom": 2.5, "centre_eV": -2.69, "lower_mark_eV": -5.1, "upper_mark_eV": -0.2}}, "states_at_the_fermi_level_per_eV_per_atom": 0.27, "mean_states_per_eV_per_atom_in_ranges_from_the_fermi_level": {"−1.5 to 0 eV": 0.39, "−0.3 to 0 eV": 0.45, "0 to 0.3 eV": 0.21, "0 to 1.5 eV": 0.5}, "shares_at_the_fermi_level_percent": {"Al 3p": 38, "Sr 4d": 31, "Pt 5d": 15, "the rest": 16}, "states_at_the_fermi_level_per_eV_per_atom_of_its_element": {"Sr 4d": 0.2, "Pt 5d": 0.1, "Al 3p": 0.51}}, "ground_state": {"method": "r²SCAN", "program": "our DFT code", "energy_above_hull_meV_per_atom": 0, "magnetic_order": "none"}, "notes_on_the_results": {"notes": ["Within 1.5 eV of the Fermi level the density of states, per eV and atom and averaged over about 0.1 eV, is highest (0.74) at +1.00 eV. Within 1.5 eV of the Fermi level it is lowest (0.18) at +0.10 eV."]}, "run_times": {"this_property": ["Our DFT code, r²SCAN single point with density of states, 2 runs (10 atoms, 245 k-points, 1,521-point k-mesh for the density of states): 40 to 48 s each on 16 vCPUs (AMD EPYC).", "Of these, the runs added for the analysis of the shells (methods run: r²SCAN) used 13 vCPU-minutes.", "Of these, the runs added for the analysis of the Fermi level (methods run: r²SCAN) used 11 vCPU-minutes.", "A calculation may also rest on runs that weren't added for it."]}}